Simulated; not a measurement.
{"formula": "Y11Ni4Zn9", "space_group": "Cmmm", "property": "Bader charges", "method": {"name": "r²SCAN, with Bader's analysis of the density", "program": "our DFT code", "known_error": "In our tests on over 100 crystals, our DFT code's and VASP's mean charges of an element differed by 0.01 e in the median, and by about 0.3 e at most, in perchlorates, where our DFT code's match a calculation with all the electrons."}, "notes": ["Sites are numbered by element in the order of the structure's list, and are given only where an element's atoms differ by 0.05 e or more.", "A Bader charge is not an oxidation state: in a salt it's usually smaller, and in an alloy it also counts how the atoms share the space.", "Our own script averages the atoms' charges, and gives any maximum of the density on a bond between two like atoms of a non-metal or metalloid to those atoms.", "Electrons between the atoms, as in an electride, count as an atom's unless the density has a maximum there."], "structure": {"cell": {"a": 13.82, "b": 20.715, "c": 3.506}, "sites": [["Y", "2a", 0, 0, 0], ["Y", "4g", 0.3041, 0, 0], ["Y", "4i", 0, 0.1687, 0], ["Y", "4i", 0, 0.3727, 0], ["Y", "8p", 0.2432, 0.1699, 0], ["Ni", "8q", 0.1525, 0.3991, 0.5], ["Zn", "2c", 0.5, 0, 0.5], ["Zn", "8q", 0.1005, 0.2683, 0.5], ["Zn", "8q", 0.148, 0.0693, 0.5]], "relaxed_in": "r²SCAN", "starting_structure": "a calculated one from the Alexandria database"}, "values": {"mean_charges_e": {"Y": 1.46, "Ni": -1.42, "Zn": -1.16}, "charges_of_unlike_sites_e": {"Y1": 1.44, "Y2": 1.55, "Y3": 1.39, "Y4": 1.55, "Y5": 1.41, "Zn1": -0.79, "Zn2": -1.21, "Zn3": -1.2}, "mean_basin_volumes_Å3": {"Y": 17.1, "Ni": 20.8, "Zn": 25.6}}, "ground_state": {"method": "r²SCAN", "program": "our DFT code", "energy_above_hull_meV_per_atom": 15, "magnetic_order": "none"}, "run_times": {"this_property": ["Our DFT code, r²SCAN single point with Bader charges (24 atoms, 168 k-points): 31 s on 16 vCPUs (AMD EPYC)."]}}